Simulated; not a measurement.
{"formula": "Pt8Cu2Au", "space_group": "C2/m", "property": "plasma frequency and Fermi velocity", "method": {"name": "r²SCAN", "program": "The DFT code and BoltzTraP2 26.3.1", "known_error": "In our tests on 28 metals, its plasma frequencies missed the measured ones by 13% in the median and were mostly too high, most of all in the magnets Fe and FeSn, at 1.7 and 2.6 times the measured."}, "notes": ["BoltzTraP2 interpolated the bands from 7676 irreducible k-points. The sums over the Fermi surface are at 300 K, without spin–orbit coupling. The plasma frequency is Drude's, unscreened. All electrons are taken to have one mean free path λ, which isn't calculated. Correlations that make electrons heavier are left out."], "values": {"plasma_frequency_eV": 3.51, "rms_fermi_velocity_1e5_m_per_s": 2.64, "resistivity_times_mean_free_path_1e-16_ohm_m2": 12.7, "lowest_plasma_frequency_eV": 3.14, "highest_plasma_frequency_eV": 3.9, "resistivity_times_mean_free_path_along_best_axis_1e-16_ohm_m2": 11.6, "resistivity_times_mean_free_path_along_worst_axis_1e-16_ohm_m2": 15.6}, "structure": {"cell": {"a": 14.124, "b": 3.871, "c": 6.201, "beta": 105.3}, "sites": [["Pt", "4i", 0.0973, 0, 0.4566], ["Pt", "4i", 0.184, 0, 0.9112], ["Pt", "4i", 0.3572, 0, 0.8018], ["Pt", "4i", 0.4503, 0, 0.279], ["Cu", "4i", 0.272, 0, 0.3647], ["Au", "2a", 0, 0, 0]], "relaxed_in": "r²SCAN", "starting_structure": "a calculated one from the Alexandria database"}, "ground_state": {"method": "r²SCAN", "program": "dft", "energy_above_hull_meV_per_atom": 55, "magnetic_order": "none"}, "notes_on_the_results": {"notes": ["The plasma frequency is 3.90 eV at 31° from [101], 3.46 along b and 3.14 at 12° from [10−1], with a root mean square of 3.51. On their own k-mesh, these sums have 1.01 states per eV and atom at the Fermi level.", "The resistivity times λ is 11.6 × 10⁻¹⁶ Ω m² at 30° from the normal to the ab plane, 11.8 along b and 15.6 at 9° from [10−1], with a harmonic mean of 12.7."]}, "run_times": {"this_property": ["r²SCAN single point with band energies, 21 runs (11 atoms, 336 k-points): from 15 s (bands at 128 k-points) to 52 s (bands at 685 k-points) on 16 vCPUs, summing to 8.9 min.", "BoltzTraP2, band interpolation and Boltzmann transport, 4 runs (11 atoms): from 5 s (9 bands, 128 irreducible k-points) to 40 s (10 bands, 2,740 irreducible k-points) on 4 vCPUs (AMD EPYC), summing to 61 s.", "BoltzTraP2, band interpolation and Boltzmann transport (11 atoms, 10 bands, 7,676 irreducible k-points): 2.5 min on 32 vCPUs (Intel Xeon).", "Together these used 3.8 vCPU-hours."]}}